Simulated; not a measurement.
{"formula": "Np3O8F2", "space_group": "P-1", "property": "relaxed structure and formation energy", "method": {"name": "r²SCAN+rVV10", "program": "dft", "known_error": "On compounds of Pa to Cm in our tests, with or without rVV10, it missed over 50 measured formation enthalpies by 0.07 to 0.08 eV per atom and 147 volumes by 2.2% on average."}, "notes": ["The values with spin–orbit coupling rest on a further run, with no atom moved and the spins started along c. All the others leave it out. With Pa to Cm we haven't tested the coupling's effect on the formation energy against measurement, and it can differ much between functionals and between programs.", "The hull is built from a list of measured and predicted phases of these elements, in the same method. Most of those were relaxed by a learned potential and then loosely by DFT, which in a few left the potential's cell as it was.", "In our tests the cohesive energies of Th to Cm missed by up to 1 eV per atom.", "A label such as Np1 counts that element's sites, in the structure's order.", "The formation energy is relative to α-Np, O₂ molecules and F₂ molecules.", "Our list of phases has no other structure of this formula, so none was compared.", "A partly filled 5f shell has several states in r²SCAN, and a calculation can end in one that is up to 0.1 eV per atom above the lowest, with another gap and another ranking of the magnetic orders.", "The moments on neptunium are the spins alone, without the orbital moment, which opposes the spin and is usually as large or larger. The real moments on neptunium, and their order, may be quite different, or they may vanish.", "Neptunium has no stable isotope, so this crystal is radioactive.", "With spin–orbit coupling a gap in r²SCAN+rVV10 is usually too narrow, so it needn't be nearer the real one than the gap without.", "r²SCAN+rVV10 can choose the wrong magnetic order, or give one to a crystal that really has none."], "caution": "Some of these results are doubtful; see the notes after them.", "values": {"formation_energy_eV_per_atom": -2.991, "energy_above_hull_meV_per_atom": 73, "cohesive_energy_eV_per_atom": 6.01, "band_gap_eV": 1.29, "gap_is_direct": true, "least_direct_gap_eV": 1.29, "density_g_per_cm3": 6.98, "volume_Å3_per_atom": 16.06, "magnetic_order": "ferrimagnetic", "kind_of_order_is_decided_in_this_method": false, "net_moment_μB_per_formula_unit": 1.0, "formation_energy_with_spin_orbit_eV_per_atom": -3.027, "band_gap_with_spin_orbit_eV": 0.9, "dimensions_of_bonding": 2, "is_polar": false, "nearest_neighbours_Å": {"Np–O": 1.76, "Np–F": 2.25}, "neighbours": {"Np1": "4 O (2 at 1.93 and 2 at 1.99 Å) and 2 F at 2.27 Å [NpO₄F₂ octahedron, uneven bonds]", "Np2": "5 O (2 at 1.76 to 1.83 and 3 at 2.15 to 2.39 Å, the nearest two 176° apart) and 1 F at 2.25 Å [NpO₅F octahedron, uneven bonds, angles 74 to 104°]", "O1": "2 Np at 1.93 and 2.24 Å (143° apart)", "O2": "1 Np at 1.76 Å", "O3": "2 Np at 1.99 and 2.15 Å (137° apart)", "O4": "2 Np at 1.83 and 2.39 Å (106° apart)", "F": "2 Np at 2.25 and 2.27 Å (139° apart)"}, "shortest_distances_of_other_pairs_Å": {"Np–Np": 3.38}, "lowest_mixture_of_other_formulas": [{"formula": "NpO3", "space_group": "I4/mcm", "share_of_atoms": 0.615, "formation_energy_eV_per_atom": -2.945, "structure_is_by_analogy": true}, {"formula": "NpO2F2", "space_group": "R-3m", "share_of_atoms": 0.385, "formation_energy_eV_per_atom": -3.255, "structure_is_from": "the Materials Project"}], "energy_above_that_mixture_meV_per_atom": 73}, "structure": {"cell": {"a": 6.185, "b": 6.271, "c": 6.019, "alpha": 89.81, "beta": 74.62, "gamma": 68.79}, "sites": [["Np", "1a", 0, 0, 0], ["Np", "2i", 0.3326, 0.409, 0.2205], ["O", "2i", 0.0487, 0.729, 0.1632], ["O", "2i", 0.2395, 0.4776, 0.522], ["O", "2i", 0.3269, 0.8515, 0.7763], ["O", "2i", 0.4399, 0.3531, 0.9048], ["F", "2i", 0.1683, 0.1422, 0.2253]], "relaxed_in": "r²SCAN+rVV10", "before_relaxation": {"source": "a calculated one from the Alexandria database", "space_group": "P-1", "cell": {"a": 6.063, "b": 6.609, "c": 6.614, "alpha": 87.09, "beta": 72.44, "gamma": 68.33}, "sites": [["Np", "1a", 0, 0, 0], ["Np", "2i", 0.3124, 0.4232, 0.2085], ["O", "2i", 0.0503, 0.7596, 0.1894], ["O", "2i", 0.252, 0.4524, 0.4899], ["O", "2i", 0.3533, 0.8637, 0.8188], ["O", "2i", 0.3968, 0.4043, 0.9119], ["F", "2i", 0.114, 0.1924, 0.2002]]}}, "notes_on_the_results": {"notes": ["DFT reaches this structure both by itself and after a learned potential has taken the relaxation's first steps. No distortion of lower symmetry was looked for, except any that an order of spins or orbitals brings, so the crystal may be unstable against one.", "The crystal's relaxation moved far from the starting structure.", "Through its 4 O and 2 F, Np1 shares corners with 6 Np (Np–O/F–Np 137 to 143°). Through its 5 O and 1 F, Np2 shares an edge with 1 Np, and corners with 3 Np (Np–O/F–Np 137 to 143°).", "The strongest bonds, judged by their lengths, form layers, and the shortest contact between those is O–F at 2.83 Å.", "The magnetic order is undecided, since the lowest states are too close to rank with confidence.", "The band gap is direct, at the zone-boundary point k = (0, 0, 0.5). Both edges of the gap belong to the majority spin. The valence bands are as high at the zone-boundary point k = (0.5, 0.5, 0), to within 0.01 eV. r²SCAN puts the filled 5f levels of neptunium too high and the empty ones too low, so the real gap may be much wider than r²SCAN's, as it was by 1.5 to 2 eV in our tests of three dioxides. Here k is in the reciprocal axes of the conventional cell."]}, "run_times": {"relaxation_and_ground_state": ["The learned potential PET-OMat, first guess at the structure, which DFT may not use (13 atoms): 10 s on 4 vCPUs (AMD EPYC).", "r²SCAN+rVV10 single point, 53 runs (spin-polarised): from 14 s (13 atoms, 48 k-points, light settings) to 2.7 min (26 atoms, 60 k-points, light settings) on 16 vCPUs, summing to 50 min.", "r²SCAN+rVV10 single point (13 atoms, 48 k-points, light settings): 35 s on 4 vCPUs (Intel Xeon).", "r²SCAN+rVV10 relaxation, unconverged (13 atoms, 48 k-points, spin-polarised, 30 steps): 4.1 min on 16 vCPUs (AMD EPYC).", "r²SCAN+rVV10 relaxation, 9 runs (spin-polarised): from 26 s (13 atoms, 48 k-points, 2 steps) to 6.0 min (13 atoms, 48 k-points, 30 steps) on 16 vCPUs, summing to 19 min.", "r²SCAN+rVV10 single point with band energies, 3 runs (13 atoms, spin-polarised): from 27 s (36 k-points, bands at 17 k-points) to 2.2 min (216 k-points, bands at 191 k-points) on 16 vCPUs (Intel Xeon), summing to 3.8 min.", "r²SCAN+rVV10+SOC single point with band energies, 2 runs (13 atoms, 36 k-points): 75 s (bands at 17 k-points) and 10 min (with a search for the band edges over many further k-points) on 16 vCPUs.", "Together these used 24 vCPU-hours."]}}